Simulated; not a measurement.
{"formula": "CsLi2SbS4", "space_group": "I-42m", "property": "spin–orbit splittings at the band edges", "method": {"name": "r²SCAN with spin–orbit coupling", "program": "dft", "known_error": "In our tests on 11 semiconductors with no atom heavier than tellurium, r²SCAN's split-off energies were typically 5% under the measured ones (in Carrier and Wei, arXiv:cond-mat/0403409), while its gaps are usually too narrow, and its spin splittings have had only one test against measurement (Sakano et al., arXiv:1205.3005)."}, "notes": ["The bands, and so the gap, were made self-consistent with spin–orbit coupling, with no atom moved.", "Coordinates of k are in the reciprocal axes of the conventional cell.", "The remaining notes are on the crystal's structure and ground state.", "The gap in r²SCAN+rVV10 is typically 20 to 30% too narrow, by our tests."], "values": {"r²SCAN_gap_without_the_coupling_eV": 2.52, "r²SCAN_gap_with_the_coupling_eV": 2.5, "valence_top_at": "Γ", "conduction_bottom_at": "zone-boundary point k = (0, 0, 1)", "valence_spin_splitting_meV": 0, "valence_spin_splitting_coefficient_α_eV_Å": "under 0.05", "conduction_spin_splitting_meV": 0, "conduction_spin_splitting_coefficient_α_eV_Å": "under 0.05"}, "structure": {"cell": {"a": 6.896, "c": 8.846}, "sites": [["Cs", "2a", 0, 0, 0], ["Li", "4d", 0, 0.5, 0.25], ["Sb", "2b", 0, 0, 0.5], ["S", "8i", 0.1929, 0.1929, 0.3419]], "relaxed_in": "r²SCAN+rVV10", "starting_structure": "a calculated one from the Alexandria database"}, "ground_state": {"method": "r²SCAN+rVV10", "program": "dft", "energy_above_hull_meV_per_atom": 50, "magnetic_order": "none"}, "notes_on_the_results": {"notes": ["Without the coupling, neither edge is a threefold level that lies clear of the other bands, so no split-off energy is given.", "Spins at the valence edge: the band's two branches lie within 1 meV of each other. Near Γ they have no splitting that is linear in k, or one with a coefficient under 0.05 eV Å. The fit gives about 0.014, which is too small to be resolved here.", "Spins at the conduction edge: the band's two branches lie within 1 meV of each other. Near the zone-boundary point k = (0, 0, 1) they have no splitting that is linear in k, or one with a coefficient under 0.05 eV Å."]}, "run_times": {"this_property": ["r²SCAN single point, 2 runs (8 atoms): 5 s (75 k-points) and 11 s (192 k-points) on 4 vCPUs (AMD EPYC).", "r²SCAN single point with band energies, 3 runs (8 atoms, 75 k-points): from 4 s (bands at 10 k-points) to 8 s (bands at 59 k-points) on 4 vCPUs (AMD EPYC), summing to 17 s.", "r²SCAN+SOC single point with band energies (8 atoms, 75 k-points, with a search for the band edges over many further k-points): 20 s on 16 vCPUs (Intel Xeon).", "Together these used 7.5 vCPU-minutes."]}}